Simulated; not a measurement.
{"formula": "SrNp(PO4)2", "space_group": "Cmce", "property": "relaxed structure and formation energy", "method": {"name": "r²SCAN", "program": "dft", "known_error": "On compounds of Pa to Cm in our tests, with or without rVV10, it missed over 50 measured formation enthalpies by 0.07 to 0.08 eV per atom and 147 volumes by 2.2% on average."}, "notes": ["A learned potential took the relaxation's first steps, and DFT finished it. No distortion of lower symmetry was looked for, except any that an order of spins or orbitals brings, so the crystal may be unstable against one.", "The values with spin–orbit coupling rest on a further run, with no atom moved and the spins started along c. All the others leave it out. With Pa to Cm we haven't tested the coupling's effect on the formation energy against measurement, and it can differ much between functionals and between programs.", "The hull is built from a list of measured and predicted phases of these elements, in the same method. Most of those were relaxed by a learned potential and then loosely by DFT, which in a few left the potential's cell as it was.", "In our tests the cohesive energies of Th to Cm missed by up to 1 eV per atom.", "A label such as P1 counts that element's sites, in the structure's order.", "Our list of phases has no other structure of this formula, so none was compared.", "A partly filled 5f shell has several states in r²SCAN, and a calculation can end in one that is up to 0.1 eV per atom above the lowest, with another gap and another ranking of the magnetic orders.", "The moments on neptunium are the spins alone, without the orbital moment, which opposes the spin and is usually as large or larger. The real moments on neptunium, and their order, may be quite different, or they may vanish.", "Neptunium has no stable isotope, so this crystal is radioactive.", "With spin–orbit coupling a gap in r²SCAN is usually too narrow, so it needn't be nearer the real one than the gap without.", "r²SCAN can choose the wrong magnetic order, or give one to a crystal that really has none."], "caution": "Some of these results are doubtful; see the notes after them.", "values": {"formation_energy_eV_per_atom": -3.063, "energy_above_hull_meV_per_atom": 0, "cohesive_energy_eV_per_atom": 6.03, "band_gap_eV": 1.59, "gap_is_direct": false, "least_direct_gap_eV": 1.64, "density_g_per_cm3": 5.45, "volume_Å3_per_atom": 13.07, "magnetic_order": "antiferromagnetic", "kind_of_order_is_decided_in_this_method": false, "net_moment_μB_per_formula_unit": 0.0, "formation_energy_with_spin_orbit_eV_per_atom": -3.063, "band_gap_with_spin_orbit_eV": 1.4, "dimensions_of_bonding": 3, "is_polar": false, "nearest_neighbours_Å": {"P–O": 1.52, "Np–O": 2.21, "Sr–O": 2.61}, "neighbours": {"Sr": "10 O at 2.61 to 2.77 Å", "Np": "8 O at 2.21 to 2.54 Å [NpO₈ square antiprism]", "P1 and P2": "4 O at 1.52 to 1.54 Å", "O1 and O3": "1 P at 1.54 Å, 1 Np at 2.45 to 2.54 Å and 2 Sr at 2.61 to 2.77 Å", "O2": "1 P at 1.52 Å and 1 Np at 2.21 Å", "O4 and O5": "1 P at 1.54 Å, 1 Np at 2.28 to 2.33 Å and 1 Sr at 2.67 to 2.72 Å"}, "shortest_distances_of_other_pairs_Å": {"Sr–Np": 3.84}, "lowest_mixture_of_other_formulas": [{"formula": "Np2O(PO4)2", "space_group": "Cmce", "share_of_atoms": 0.542, "formation_energy_eV_per_atom": -3.029, "structure_is_by_analogy": true}, {"formula": "Sr2P2O7", "space_group": "Pnma", "share_of_atoms": 0.458, "formation_energy_eV_per_atom": -3.023, "structure_is_from": "the Materials Project"}], "energy_above_that_mixture_meV_per_atom": -36}, "structure": {"cell": {"a": 10.539, "b": 8.953, "c": 13.3}, "sites": [["Sr", "8e", 0.25, 0.0184, 0.25], ["Np", "8f", 0, 0.2272, 0.0932], ["P", "8d", 0.2739, 0, 0], ["P", "8f", 0, 0.1802, 0.8182], ["O", "8f", 0, 0.008, 0.8127], ["O", "8f", 0, 0.234, 0.9269], ["O", "16g", 0.116, 0.2369, 0.7587], ["O", "16g", 0.1424, 0.0821, 0.5772], ["O", "16g", 0.1911, 0.105, 0.0637]], "relaxed_in": "r²SCAN", "before_relaxation": {"source": "a calculated one from the Materials Project", "space_group": "Cmce", "cell": {"a": 10.629, "b": 9.041, "c": 13.391}, "sites": [["Sr", "8e", 0.25, 0.0189, 0.25], ["Np", "8f", 0, 0.2282, 0.0912], ["P", "8d", 0.2728, 0, 0], ["P", "8f", 0, 0.1798, 0.8172], ["O", "8f", 0, 0.0082, 0.8123], ["O", "8f", 0, 0.2339, 0.9265], ["O", "16g", 0.1159, 0.2371, 0.7576], ["O", "16g", 0.1432, 0.083, 0.5769], ["O", "16g", 0.1899, 0.104, 0.0643]]}}, "notes_on_the_results": {"notes": ["The lowest orders that were compared lie within 1 meV per magnetic atom of each other, so in this method the crystal would order only below about 10 K, if at all, unless other pairs of spins couple more strongly.", "Through its 10 O, Sr shares faces with 2 Np, edges with 2 Sr, 2 Np and 4 P, and corners with 2 Sr and 2 P. Through its 8 O, Np shares faces with 2 Sr, edges with 2 Sr and 1 P, and corners with 6 P. Through its 4 O, P1 shares edges with 2 Sr, and corners with 4 Np. Through its 4 O, P2 shares edges with 2 Sr and 1 Np, and corners with 2 Sr and 2 Np.", "The formation energy is relative to fcc Sr (ferromagnetic in r²SCAN, unlike the real metal; the moments lower that metal by about 8 meV per Sr atom), α-Np, black P (measured enthalpies usually start from red P or else from white P, which lies higher) and O₂ molecules.", "The relaxed crystal is itself among the listed phases, one from the Materials Project, and the Materials Project or the COD lists a sample in its space group.", "The magnetic order is undecided, since the lowest states are too close to rank with confidence.", "The gap depends on the order: in r²SCAN and on the same k-points, another state, with a net moment of 1.5 μB per formula unit, has a gap that is 0.10 eV narrower.", "The band gap is indirect, from a point near k = (0.67, 0.01, 0.02) to Γ. The least direct gap lies at a point near k = (0.25, 0.04, 0.06). r²SCAN puts the filled 5f levels of neptunium too high and the empty ones too low, so the real gap may be much wider than r²SCAN's, as it was by 1.5 to 2 eV in our tests of three dioxides. Here k is in the reciprocal axes of the conventional cell.", "Its band edges weren't searched for again with spin–orbit coupling, so its gap with that may be too wide."]}, "run_times": {"relaxation_and_ground_state": ["The learned potential PET-OMat, first guess at the structure, which DFT may not use (48 atoms): 11 s on 4 vCPUs (Intel Xeon).", "r²SCAN single point, 16 runs (spin-polarised): from 31 s (48 atoms, 16 k-points, light settings) to 4.3 min (48 atoms, 72 k-points) on 16 vCPUs (AMD EPYC), summing to 26 min.", "r²SCAN single point (48 atoms, 16 k-points, light settings): 58 s on 4 vCPUs (AMD EPYC).", "r²SCAN relaxation (48 atoms, 16 k-points, spin-polarised, 8 steps): 3.8 min on 16 vCPUs (AMD EPYC).", "r²SCAN single point with band energies, 3 runs (48 atoms, spin-polarised): from 95 s (16 k-points, bands at 12 k-points) to 5.7 min (72 k-points, bands at 41 k-points) on 16 vCPUs (AMD EPYC), summing to 12 min.", "r²SCAN+SOC single point with band energies (48 atoms, 16 k-points, bands at 12 k-points): 7.3 min on 16 vCPUs (AMD EPYC).", "Together these used 13 vCPU-hours."]}}